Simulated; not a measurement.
{"formula": "C4H12N2O13Si6", "space_group": "C2/c", "property": "relaxed structure and formation energy", "method": {"name": "r²SCAN+rVV10", "program": "dft", "known_error": "On molecular and organic crystals with hydrogen in our tests, none with a Hubbard U, it put 14 formation energies 0.1 eV per atom below their measured enthalpies, and made volumes 5% too small, on average. Its competing phases and elements may have used any of our builds. Put on one zero, their energies agreed within 0.13 meV per atom in nine of ten, but about one magnetic run in fifty ended in another state."}, "notes": ["DFT took every step of the relaxation. No distortion of lower symmetry was looked for, except any that an order of spins or orbitals brings, so the crystal may be unstable against one.", "The hull is built from a list of measured and predicted phases of these elements, in the same method. Most of those were relaxed by a learned potential and then loosely by DFT, which in a few left the potential's cell as it was.", "The formation energy leaves out zero-point energy, which matters with so much hydrogen, and in our tests those of compounds rich in N–H bonds lay 0.06 to 0.19 eV per atom below their measured enthalpies.", "An organic compound can lie far above the hull and still keep, since its bonds change only over high barriers.", "The groups are judged by their atoms' distances, and leave out bonds to metals.", "A label such as H1 counts that element's sites, in the structure's order.", "The formation energy is relative to N₂ molecules, H₂ molecules, diamond Si, graphite and O₂ molecules.", "Our list of phases has no other structure of this formula, so none was compared.", "The gap in r²SCAN+rVV10 is typically 20 to 30% too narrow, by our tests."], "caution": "Some of these results are doubtful; see the notes after them.", "values": {"formation_energy_eV_per_atom": -1.631, "energy_above_hull_meV_per_atom": 57, "cohesive_energy_eV_per_atom": 5.26, "band_gap_eV": 5.6, "gap_is_direct": false, "least_direct_gap_eV": 5.67, "density_g_per_cm3": 2.12, "volume_Å3_per_atom": 9.84, "magnetic_order": "none", "covalent_groups_of_non_metals_per_formula_unit": {"C4H12N2": 1}, "dimensions_of_bonding": 2, "is_polar": false, "nearest_neighbours_Å": {"N–H": 1.04, "H–C": 1.09, "H–O": 1.5, "Si–O": 1.58}, "neighbours": {"N": "2 H at 1.04 and 1.10 Å (112° apart) and 2 C at 1.48 and 1.49 Å (C–N–C 111°)", "H1": "1 N at 1.10 Å, facing 1 O at 1.50 Å (N–H···O 165°)", "H2, H4, H5 and H6": "1 C at 1.09 Å", "H3": "1 N at 1.04 Å, facing 1 O at 1.88 Å (N–H···O 160°)", "Si1, Si2 and Si3": "4 O at 1.58 to 1.64 Å [SiO₄ tetrahedron, angles 106 to 116°]", "C1 and C2": "2 H at 1.09 Å (108 to 109° apart), 1 N at 1.48 to 1.49 Å and 1 C at 1.51 Å (N–C–C 111 to 112°)", "O1 and O6": "2 Si at 1.59 to 1.63 Å (169 to 175° apart)", "O2, O3, O5 and O7": "2 Si at 1.61 to 1.64 Å (132 to 142° apart)", "O4": "1 H at 1.50 Å (bonded to another atom) and 1 Si at 1.58 Å"}, "shortest_distances_of_other_pairs_Å": {"Si–Si": 2.98}, "lowest_mixture_of_other_formulas": [{"formula": "SiO2", "space_group": "P3_221", "share_of_atoms": 0.486, "formation_energy_eV_per_atom": -3.055, "structure_is_from": "the Materials Project"}, {"formula": "NH3·H2O", "space_group": "Pbca", "share_of_atoms": 0.189, "formation_energy_eV_per_atom": -0.675}, {"formula": "CH4", "space_group": "I-43m", "share_of_atoms": 0.135, "formation_energy_eV_per_atom": -0.258, "structure_is_from": "the Materials Project"}, {"formula": "NH3", "space_group": "P2_13", "share_of_atoms": 0.108, "formation_energy_eV_per_atom": -0.365, "structure_is_from": "the Materials Project"}, {"formula": "C", "share_of_atoms": 0.081}], "energy_above_that_mixture_meV_per_atom": 57}, "measured": ["Measured at an unlisted temperature: a = 13.570 Å, b = 4.900 Å, c = 22.460 Å and β = 91.67° (Andrews et al., Acta Crystallographica B, 1988; COD 2108040). The relaxed volume is 2.5% smaller. In the measured cell, the relaxed fractional coordinates put the farthest atom 0.42 Å from its measured place. One Si atom's 4 nearest O in the measured crystal lie at a mean of 1.57 Å, and in the relaxed one the same atoms lie at a mean of 1.61 Å. Either the calculation or the measurement may be at fault, since published coordinates are often much less sure than the cell.", "Measured: volume 10.09 Å³/atom (diffraction)."], "structure": {"cell": {"a": 13.522, "b": 4.86, "c": 22.15, "beta": 90.47}, "sites": [["N", "8f", 0.1574, 0.1639, 0.0264], ["H", "8f", 0.116, -0.0167, 0.0425], ["H", "8f", 0.1111, 0.104, 0.9371], ["H", "8f", 0.1171, 0.3459, 0.0308], ["H", "8f", 0.2172, 0.4825, 0.4341], ["H", "8f", 0.2135, 0.0988, 0.4609], ["H", "8f", 0.2285, 0.2454, 0.1094], ["Si", "8f", 0.0331, 0.1304, 0.3196], ["Si", "8f", 0.0638, 0.3616, 0.6269], ["Si", "8f", 0.2467, 0.2799, 0.2901], ["C", "8f", 0.1804, 0.1057, 0.9624], ["C", "8f", 0.251, 0.314, 0.9363], ["O", "4e", 0, 0.1634, 0.25], ["O", "8f", 0.0255, 0.1855, 0.8416], ["O", "8f", 0.0363, 0.314, 0.1374], ["O", "8f", 0.0816, 0.3018, 0.5579], ["O", "8f", 0.1469, 0.2268, 0.3278], ["O", "8f", 0.1621, 0.301, 0.6678], ["O", "8f", 0.246, 0.1019, 0.2282]], "relaxed_in": "r²SCAN+rVV10", "before_relaxation": {"source": "a measured one from the Crystallography Open Database", "space_group": "C2/c", "cell": {"a": 13.57, "b": 4.9, "c": 22.46, "beta": 91.67}, "sites": [["N", "8f", 0.1621, 0.1474, 0.0263], ["H", "8f", 0.108, 0.002, 0.038], ["H", "8f", 0.124, 0.056, 0.951], ["H", "8f", 0.136, 0.351, 0.019], ["H", "8f", 0.209, 0.479, 0.431], ["H", "8f", 0.224, 0.068, 0.469], ["H", "8f", 0.237, 0.235, 0.103], ["Si", "8f", 0.0329, 0.1671, 0.3165], ["Si", "8f", 0.0627, 0.3323, 0.6335], ["Si", "8f", 0.2457, 0.2543, 0.289], ["C", "8f", 0.1885, 0.0907, 0.9651], ["C", "8f", 0.2463, 0.3105, 0.9375], ["O", "4e", 0, 0.25, 0.25], ["O", "8f", 0.0122, 0.1367, 0.8345], ["O", "8f", 0.0247, 0.3581, 0.1407], ["O", "8f", 0.0733, 0.2783, 0.5653], ["O", "8f", 0.1485, 0.2195, 0.3238], ["O", "8f", 0.166, 0.3079, 0.6664], ["O", "8f", 0.2465, 0.0536, 0.2332]]}}, "notes_on_the_results": {"notes": ["The crystal's relaxation moved far from the starting structure.", "Through their 4 O, Si1 and Si3 each share corners with 4 Si (Si–O–Si 132 to 175°). Through its 4 O, Si2 shares corners with 3 Si (Si–O–Si 132 to 175°). That count leaves out N and C.", "The strongest bonds, judged by their lengths, form layers and separate C₄H₁₂N₂ groups, and the shortest contact between those is H–O at 1.50 Å. Between atoms other than H it is N–O at 2.58 Å.", "Started from a learned potential's guess instead, DFT ends with 38 of the 74 atoms over 0.15 Å from the places that are given, by up to 0.47 Å for H, in a cell that is strained by up to 2%. That is 94 meV lower for all 74 atoms together.", "No moments survive from a start with parallel spins.", "The band gap is indirect, from a point near k = (0, 0.2, 0) to Γ. At their nearest, the two edges' k-points lie 0.26 Å⁻¹ apart. The least direct gap lies at Γ. Here k is in the reciprocal axes of the conventional cell."]}, "run_times": {"relaxation_and_ground_state": ["The learned potential PET-MAD, first guess at the structure, which DFT may not use (74 atoms): 38 s on 4 vCPUs (AMD EPYC).", "r²SCAN+rVV10 single point, 2 runs (74 atoms, 15 k-points, spin-polarised): 10 to 14 s each on 16 vCPUs (AMD EPYC).", "r²SCAN+rVV10 relaxation, 6 runs (74 atoms): from 14 s (12 k-points, 4 steps) to 28 s (15 k-points, 11 steps) on 16 vCPUs (AMD EPYC), summing to 2.0 min.", "r²SCAN+rVV10 single point with band energies, 3 runs (74 atoms, 15 k-points): from 12 s (bands at 13 k-points) to 35 s (bands at 44 k-points) on 16 vCPUs (AMD EPYC), summing to 62 s.", "Together these used 58 vCPU-minutes."]}}